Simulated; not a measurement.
{"formula": "BeCdGe2P4", "space_group": "I-4", "property": "electronic permittivity and Born charges", "method": {"name": "HSE06 perturbation theory, with the ions held, on the structure from r²SCAN", "program": "dft", "known_error": "In our tests of HSE06 on 19 crystals without moments, the electronic permittivity was typically 2% from the measured one, and at worst 35% too low."}, "notes": ["Those differ slightly, which adds to the error of any difference between the runs, and can by itself fail a check.", "The indices and the reflectance, at normal incidence, hold well below the gap and above the vibrations, and the polarisability is by Clausius and Mossotti's relation. A single permittivity is a mean over directions, and the single index and the reflectance follow from the mean electronic permittivity. The principal indices are listed lowest first, and the birefringence is their spread.", "Tensors have x along a and y in the plane of a and b, and a Born tensor is that of the atom at its site's listed position, with a row for each direction of the field. An element's sites are numbered in the structure's order.", "The structure's stability wasn't tested in HSE06.", "The remaining notes are on the crystal's structure and ground state.", "The gap in r²SCAN is typically 20 to 30% too narrow, by our tests."], "caution": "Some of these results are doubtful; see the notes after them.", "structure": {"cell": {"a": 5.444, "c": 10.735}, "sites": [["Be", "2a", 0, 0, 0], ["Cd", "2c", 0, 0.5, 0.25], ["Ge", "2b", 0, 0, 0.5], ["Ge", "2d", 0, 0.5, 0.75], ["P", "8g", 0.2247, 0.2538, 0.8854]], "relaxed_in": "r²SCAN", "starting_structure": "a calculated one from the Open Quantum Materials Database"}, "values": {"electronic_permittivity": 9.62, "refractive_index": 3.1, "principal_refractive_indices": [3.084, 3.084, 3.135], "birefringence": 0.051, "reflectance_below_the_gap": 0.262, "electronic_polarisability_Å3_per_formula_unit": 28.2, "electronic_permittivity_tensor": [[9.51, 0, 0], [0, 9.51, 0], [0, 0, 9.83]], "born_charges_e": [{"site": "Be", "mean": 1.36, "tensor": [[1.54, -0.14, 0], [0.14, 1.54, 0], [0, 0, 1.01]]}, {"site": "Cd", "mean": 1.66, "tensor": [[1.67, 0.13, 0], [-0.13, 1.67, 0], [0, 0, 1.65]]}, {"site": "Ge1", "mean": 2.29, "tensor": [[2.33, 0.13, 0], [-0.13, 2.33, 0], [0, 0, 2.21]]}, {"site": "Ge2", "mean": 2.07, "tensor": [[1.9, -0.44, 0], [0.44, 1.9, 0], [0, 0, 2.41]]}, {"site": "P", "mean": -1.85, "tensor": [[-1.96, -0.06, 0.09], [-0.22, -1.76, 0.09], [0.15, -0.07, -1.82]]}]}, "ground_state": {"method": "r²SCAN", "program": "dft", "energy_above_hull_meV_per_atom": 44, "magnetic_order": "none"}, "notes_on_the_results": {"notes": ["The field's first k-mesh was too coarse, so HSE06's response is from a finer one.", "Where the gap without exact exchange is narrow or closed, as it is here, HSE06's electronic permittivity can be far off."]}, "run_times": {"this_property": ["HSE06 single point (8 atoms, 32 k-points): 14 s on 16 vCPUs (AMD EPYC).", "HSE06 DFPT permittivity and Born charges with their ground state (8 atoms, 32 k-points): 5.5 min on 16 vCPUs (AMD EPYC).", "HSE06 DFPT permittivity and Born charges with their ground state (8 atoms, 5×5×5 k-mesh, 6×6×6 k-mesh for the field's response in a reduced basis, 800-point k-mesh for the sum of the electric susceptibility, 3×3×3 k-mesh for the exact exchange in that response): 10 min on 32 vCPUs (AMD EPYC).", "r²SCAN DFPT permittivity and Born charges with their ground state (8 atoms, 32 k-points): 68 s on 4 vCPUs (Intel Xeon).", "r²SCAN DFPT permittivity and Born charges with their ground state (8 atoms, 5×5×5 k-mesh, further k-points of its own for the field's response): 48 s on 4 vCPUs (Intel Xeon 6975P-C).", "Together these used 7.2 vCPU-hours."]}}